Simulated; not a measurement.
{"formula": "Sr3Sb", "space_group": "Pnma", "property": "magnetic ground state among collinear orders", "method": {"name": "r²SCAN+rVV10", "program": "dft", "known_error": "On metals with no moment on V to Ni or in an f shell in our tests, it told rightly whether a magnet has a net moment or is an antiferromagnet in 4 of 7, gave moments to 7 of 18 that have no magnetic order, and made weak magnets' moments several times too large. Its competing phases and elements may have used any of our builds. Put on one zero, their energies agreed within 0.13 meV per atom in nine of ten, but about one magnetic run in fifty ended in another state."}, "notes": ["The moments are spins alone, and a site's is that within a sphere whose radius is about 0.4 of its atom's shortest bond.", "A label such as Sr1 counts that element's sites, in the structure's order.", "The values with spin–orbit coupling rest on a further run, with no atom moved and the spins started along c. All the others leave it out.", "The polarisation is averaged over about 0.1 eV."], "caution": "Some of these results are doubtful; see the notes after them.", "values": {"magnetic_order": "ferromagnetic", "kind_of_order_is_decided_in_this_method": false, "net_moment_μB_per_formula_unit": 1.0, "magnetisation_T": 0.068, "site_moments_μB": {"Sr1": 0.08, "Sr2": 0.08, "Sb": 0.04}, "spin_polarisation_at_fermi_level_percent": 98, "with_spin_orbit": {"net_spin_moment_μB_per_formula_unit": 0.99}, "without_it_on_the_same_k_points": {"net_spin_moment_μB_per_formula_unit": 0.99}, "list_of_orders": [{"order": "parallel spins", "energy_meV_per_magnetic_atom": 0}, {"order": "no moments", "energy_meV_per_magnetic_atom": 69}]}, "structure": {"cell": {"a": 8.596, "b": 10.896, "c": 7.316}, "sites": [["Sr", "4c", 0.0332, 0.25, 0.141], ["Sr", "8d", 0.1738, 0.0593, 0.6595], ["Sb", "4c", 0.378, 0.25, 0.9296]], "relaxed_in": "r²SCAN+rVV10", "starting_structure": "a calculated one from the Alexandria database"}, "ground_state": {"method": "r²SCAN+rVV10", "program": "dft", "energy_above_hull_meV_per_atom": 75}, "notes_on_the_results": {"notes": ["A rougher run with slight opposed spins ended close enough in energy to parallel spins that those may not be the lowest, so the kind of order isn't decided.", "By their coarse meshes of k-points, the list's energies can be several meV off.", "DFT often gives a metal weak moments that the real one lacks, so this one's may not be real.", "This is the lowest state found from eight collinear starts. The list's distances and energies, per Sr, are from rougher runs with fewer k-points, on the structure relaxed from parallel spins. With the two compared states relaxed and with the full k-points, the best other state lies 60 meV per Sr higher. Most of the moment lies outside the spheres of the atoms that count as magnetic, so these energies aren't couplings between those atoms' spins. One rougher run, whose opposed spins are slight within the atomic spheres, ended 5.0 meV per Sr above parallel spins, and isn't counted among the other states. So parallel spins may lead by less or not at all.", "The minority spin has a gap of 0.39 eV, with the Fermi level within 0.05 eV of its upper edge."]}}